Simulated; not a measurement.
{"formula": "Ba2ZrF8", "space_group": "Pnma", "property": "lattice thermal conductivity", "of": {"temperature_K": 600}, "method": {"name": "the phonons' Boltzmann equation with three-phonon, four-phonon and isotope scattering, and wave-like tunnelling between branches, on forces from r²SCAN", "program": "The DFT code, phono3py 4.13 and FourPhonon 1.3, with our own scripts for the force constants", "known_error": "In our tests near 300 K, some in PBEsol, crystals that were too anharmonic for this method or had imaginary modes came out at 0.3 to 4 times the measured value."}, "notes": ["The crystal is taken as perfectly ordered, and any mixing of its elements on one kind of site, as in a solid solution, would usually lower the conductivity, and greatly if their masses differ widely.", "An element's sites are numbered in the order in which the structure lists them.", "Wavevectors q are in the reciprocal axes of the conventional cell.", "The remaining notes are on the crystal's structure and ground state.", "The gap of a halide in r²SCAN is typically 25 to 35% too narrow, by our tests."], "caution": "Some of these results are doubtful; see the notes after them.", "structure": {"cell": {"a": 9.696, "b": 5.609, "c": 11.921}, "sites": [["Ba", "4c", 0.0547, 0.25, 0.1604], ["Ba", "4c", 0.1389, 0.25, 0.5585], ["Zr", "4c", 0.2574, 0.25, 0.8586], ["F", "4c", 0.3524, 0.25, 0.0254], ["F", "4c", 0.3649, 0.25, 0.692], ["F", "8d", 0.0923, 0.0115, 0.363], ["F", "8d", 0.1428, 0.0153, 0.9621], ["F", "8d", 0.1575, 0.0103, 0.7539]], "relaxed_in": "r²SCAN", "starting_structure": "a calculated one from the Materials Project"}, "values": {"conductivity_W_per_m_K": null}, "ground_state": {"method": "r²SCAN", "program": "dft", "energy_above_hull_meV_per_atom": 0, "magnetic_order": "none"}, "notes_on_the_results": {"notes": ["The conductivity isn't settled, since at 600 K the calculated widths of its phonons are on average 12.8% of their frequencies, and we trust this perturbation theory only up to 8%. The fitted force constants give no imaginary phonon.", "The solution itself came to 0.86 W/(m K), as a mean over directions. That and the figures below may be far off, and count as no values. In our tests, crystals that were too anharmonic mostly came out at 0.4 to 0.9 times their measured conductivities, but CuI at 4 times. The force constants were fitted to the forces in 36 randomly displaced supercells, with Born charges found by perturbation theory with r²SCAN.", "By direction, the solution came to 0.68 W/(m K) along a, 0.96 along b and 0.93 along c.", "The heat capacity is 2.71 MJ/(m³ K). In displacements as large as classical thermal motion's, the cubic forces are 24% of the harmonic ones. The strongest bonds set that figure, which says little of a loosely held atom. Over all the modes, most of which carry little heat, the phonons' widths are on average 12.8% of their frequencies. Four-phonon collisions make 20% of the scattering of those that carry the heat.", "Half of the heat is carried by phonons below 44 cm⁻¹, and nine tenths below 324, in a spectrum that reaches 532. Half is carried by free paths of over 4.1 nm, in modes that hold 0.61% of the heat capacity. Half is carried by phonons that are faster than 2.0 km/s, and half by those that live longer than 1.7 ps. These medians follow whichever modes still carry the heat, so more scattering can raise them.", "By frequency, in steps of 50 cm⁻¹ from zero, the shares of the heat are 59, 20, 5, 2, 1, 1, 2, 1 and 4%, with 4% above 450. By branch, counted from the lowest at each wavevector, the first 6 carry 23, 20, 11, 4, 13 and 1%, and the other 126 together 28%.", "These are the 8 modes with the largest shares of the heat on this mesh of 105 wavevectors, each with its number of equivalent wavevectors, its frequency, speed and lifetime, and their joint share: branch 5 at q = (0, 0, 1/3), ×2, 46 cm⁻¹, 4.4 km/s, 3.2 ps, 5.0%; branch 5 at q = (1/5, 0, 1/3), ×4, 50 cm⁻¹, 4.1 km/s, 1.7 ps, 3.6%; branch 1 at q = (1/5, 0, 0), ×2, 15 cm⁻¹, 2.1 km/s, 13 ps, 2.8%; branch 3 at q = (1/5, 0, 0), ×2, 24 cm⁻¹, 3.4 km/s, 4.8 ps, 2.8%; branch 1 at q = (0, 0, 1/3), ×2, 19 cm⁻¹, 2.1 km/s, 7.8 ps, 2.8%; branch 3 at q = (0, 1/7, 0), ×2, 35 cm⁻¹, 4.0 km/s, 2.4 ps, 2.6%; branch 1 at q = (1/5, 1/7, 1/3), ×8, 30 cm⁻¹, 2.0 km/s, 3.1 ps, 2.6%; branch 2 at q = (1/5, 1/7, 0), ×4, 25 cm⁻¹, 2.3 km/s, 4.3 ps, 2.5%. The modes nearest Γ also stand for the longer waves that the mesh misses, so their shares, and those of the lowest frequencies, depend on the mesh. The four-phonon rates are sampled at random, so the lifetime and share of a mode that is scattered mostly that way can be far off.", "It would be 12% higher without four-phonon scattering, the same with one isotope of each element, and the same by relaxation times, which treat every collision as resisting the flow. Tunnelling between modes gives 60% of it, or 0.52 W/(m K), which is left out of the shares of the heat above. Our own correction for the longest sound waves, which phono3py's mesh samples poorly, gives 7% of the conductivity. In grains of 100 nm, whose walls scatter every phonon, it is 0.83 W/(m K), or 97% as much. Of the heat in those grains, tunnelling aside, half is carried below 46 cm⁻¹ and nine tenths below 338, and the lowest three branches carry 53%. With the bulk crystal's tunnelling, the conductivity within such a grain is 0.66 W/(m K) along a, 0.94 along b and 0.90 along c. Tunnelling isn't calculated again for the mean values without four-phonon scattering, with one isotope of each element and in grains, but is held at 0.52 W/(m K).", "By the fitted force constants, the lowest optical mode at Γ is 52 cm⁻¹, with 53% of its kinetic energy on Ba (41% on Ba1 and 12% on Ba2), 26% on F and 21% on Zr; and the lowest mode of the waves that double the cell, at q = (0, 0, 1/2), is 29 cm⁻¹, moving the atoms mostly along a, with 56% of its kinetic energy on Ba (29% on Ba1 and 26% on Ba2), 27% on F and 17% on Zr. Under 40 cm⁻¹ the fit can be off by tens of cm⁻¹, and can hide a weak instability.", "At 600 K its phonons are strongly damped. Heat then also shifts their frequencies, which is left out, and can change the value by a third or more.", "A separate calculation of its harmonic spectrum, by frozen waves, found no imaginary mode at its own wavevectors."]}, "run_times": {"this_property": ["Drawing of randomly displaced supercells: 3 s on 4 vCPUs (AMD EPYC).", "r²SCAN single point, 40 runs: from 11 s (132 atoms, 2 k-points) to 81 s (220 atoms, 4 k-points) on 16 vCPUs (AMD EPYC), summing to 22 min.", "r²SCAN DFPT permittivity and Born charges with their ground state (44 atoms, 16 k-points, further k-points of its own for the field's response): 42 s on 16 vCPUs (AMD EPYC).", "phono3py and FourPhonon, phonon Boltzmann transport with three-phonon scattering and randomly sampled four-phonon processes, after a fit of force constants to given forces (44 atoms, 105 three-phonon q-points): 8.6 min on 16 vCPUs (Intel Xeon).", "Together these used 8.2 vCPU-hours."]}}